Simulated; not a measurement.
{"formula": "CaBi2PdO6", "space_group": "R3", "property": "electric field gradients and quadrupole couplings", "method": {"name": "r²SCAN", "program": "dft", "known_error": "In our tests on 74 crystals, 83 quadrupole couplings of various elements lay typically 10% from the measured ones, and within 25% four times in five, though small ones can be far off."}, "notes": ["The gradients are for atoms at rest. Vzz is the tensor's principal value of largest size. A coupling is the size of eQVzz/h, for the isotope's tabulated quadrupole moment Q (Stone, IAEA, INDC(NDS)-0833, 2021, and for Bi arXiv:2503.19488). A site's number counts its element's sites in the structure's order. The gradients are calculated with harder PAW data than usual, which can change the gradients at elements other than Bi by about a tenth.", "Spin–orbit coupling is left out, which can move the gradients at and beside Bi. In our tests it moved some heavy elements' by next to nothing, and Bi's in Bi₂Se₃ by over half.", "The remaining notes are on the crystal's structure and ground state.", "In our tests on compounds of Rh, Ir, Pd, Pt or Au with oxygen or a halogen, the gap in r²SCAN was typically 30 to 50% narrower than HSE06's, which may itself be too wide."], "caution": "Some of these results are doubtful; see the notes after them.", "structure": {"cell": {"a": 5.8, "c": 14.47}, "sites": [["Ca", "3a", 0, 0, 0], ["Bi", "3a", 0, 0, 0.2189], ["Bi", "3a", 0, 0, 0.7254], ["Pd", "3a", 0, 0, 0.5151], ["O", "9b", 0.0062, 0.4121, 0.7779], ["O", "9b", 0.0457, 0.7636, 0.602]], "relaxed_in": "r²SCAN", "starting_structure": "a calculated one from the Alexandria database"}, "values": {"sites": {"Ca": {"Vzz_1e21_V_per_m2": 1.66, "asymmetry": 0.0, "isotope": "43Ca", "quadrupole_coupling_size_MHz": 1.64, "highest_NQR_line_MHz": 0.35}, "Bi1": {"Vzz_1e21_V_per_m2": -20.0, "asymmetry": 0.0, "Vzz_axis": "along c", "isotope": "209Bi", "quadrupole_coupling_size_MHz": 204, "highest_NQR_line_MHz": 34.0}, "Bi2": {"Vzz_1e21_V_per_m2": -19.7, "asymmetry": 0.0, "Vzz_axis": "along c", "isotope": "209Bi", "quadrupole_coupling_size_MHz": 201, "highest_NQR_line_MHz": 33.5}, "Pd": {"Vzz_1e21_V_per_m2": null}, "O1": {"Vzz_1e21_V_per_m2": -7.84, "asymmetry": 0.95, "isotope": "17O", "quadrupole_coupling_size_MHz": 4.85, "highest_NQR_line_MHz": 1.29}, "O2": {"Vzz_1e21_V_per_m2": 9.23, "asymmetry": 0.87, "isotope": "17O", "quadrupole_coupling_size_MHz": 5.71, "highest_NQR_line_MHz": 1.54}}}, "ground_state": {"method": "r²SCAN", "program": "dft", "energy_above_hull_meV_per_atom": 58, "magnetic_order": "none"}, "notes_on_the_results": {"notes": ["In 10²¹ V/m², Vzz comes out as +0.8 (asymmetry 0.00) at Pd. That isn't given as a value, since it's what is left of large parts that cancel, on which our codes have disagreed.", "By Löwdin's projections, Bi1's p orbital along the axis of Vzz holds 0.59 electrons, and the two across it 0.54 each on average; Bi2's p orbital along the axis of Vzz holds 0.58 electrons, and the two across it 0.53 each on average. These counts move charge from anions to cations, so they compare only between sites with like neighbours, and to about 0.03 electron. In our tests an imbalance of under 0.2 electron followed the gradient poorly.", "Where the asymmetry is near 1, Vzz's sign and axis say little."]}, "run_times": {"this_property": ["r²SCAN single point with electric field gradients (10 atoms, 320 k-points, 800 eV cutoff): 35 s on 4 vCPUs (AMD EPYC).", "r²SCAN single point (10 atoms, 320 k-points): 17 s on 4 vCPUs (AMD EPYC).", "Together these used 3.5 vCPU-minutes."]}}